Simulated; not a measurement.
{"material": "amorphous Si₃₃Al₂₈Mg₂₃B₁₆ oxynitride with 47% N", "nominal_atomic_percent": {"Al": 12.42, "B": 7.1, "Mg": 10.2, "N": 26.16, "O": 29.5, "Si": 14.63}, "how_its_cells_were_made": "The learned potential PET-MAD-S 1.6 cooled 6 melts of about 99 atoms (starting temperature 3700 to 4200 K) at 100 to 110 K/ps, with its pressure corrected to DFT's, to 45% of their starting temperature, and then to 300 K in a few ps. VASP, in r²SCAN+rVV10 without spin, then relaxed each glass's atoms and volume at 0 K. Springs kept the hot anions from pairing. So fast a quench leaves more disorder than a real glass has, and the composition may really crystallise or unmix.", "caution": "Some of these results are doubtful; see the notes after them.", "cells": 6, "density": {"method": "The volume that VASP's r²SCAN+rVV10 gave after the learned potential's quench.", "known_error": "It was 4% from the measured density (root mean square) in 45 oxide glasses and dense films.", "g_per_cm3": 2.85}, "thermal_conductivity": {"method": "Calculated by the harmonic theory of Allen and Feldman, in r²SCAN+rVV10 without spin, by our plane-wave PAW DFT code. That relaxed each cell's atoms again at its volume, to 0.003 eV/Å, and found its force constants by perturbation theory, at 500 eV and Γ. They were interpolated to 4×4×4 wavevectors, with the long-ranged forces of the Born charges. A mode's diffusivity sums its couplings to the others by the heat flux, and we gave that sum's delta function a Gaussian's standard deviation of 1.6 to 1.7 meV, which is four spacings of the lower half of the modes. The modes have Bose–Einstein statistics, and the structure is frozen at every temperature. Anharmonicity, the long free paths of sound waves, any electrons' heat and a film's interfaces are left out.", "known_error": "It usually reads low, and it failed its check on films. For about 55 bulk oxide glasses at room temperature, it gave a median 0.8 of the measured value, and 0.65 to 1.1 for eight in ten. About a quarter of those were measured as diffusivities, which we multiplied by our own heat capacities. For 19 oxide and nitride films the median was 0.8 too, but that range was 0.5 to 1.6, and it predicted the changes between one laboratory's films no better than assuming none. In–Zn and In–Ga–Zn oxides read 0.45 to 0.75, and no oxide of Hf or Zr could be checked. Other temperatures are nearly unchecked, and the cold values can be much lower still, as Si₃N₄'s was at 100 K.", "numerical_tests": "In tests on three to fourteen oxide cells each, other k-points, a higher cutoff or HSE06 moved the value at 300 K by under 2%. Twice the atoms moved Al₂O₃'s by 2%, and SiO₂'s by −1 ± 8%. VASP's force constants, with our own sum, agreed within 3% in two cells.", "cautions": ["Some of these results are doubtful; see the notes after them."], "at_300_k_w_per_m_k": 1.19, "its_standard_error_over_the_cells": 0.02, "by_cell_at_300_k_w_per_m_k": {"1": 1.11, "2": 1.14, "3": 1.25, "4": 1.23, "5": 1.22, "6": 1.17}, "thermal_diffusivity_at_300_k_mm2_per_s": 0.53, "by_temperature_w_per_m_k": {"100 K": 0.491, "150 K": 0.755, "200 K": 0.948, "250 K": 1.09, "300 K": 1.19, "400 K": 1.32, "500 K": 1.4, "600 K": 1.45}, "notes_on_the_results": {"cautions": ["In cells 1, 2, 4, 5 and 6, halving or doubling the Gaussian changes the value at 100 K by 10 to 12%."]}}, "minimum_thermal_conductivity": {"method": "Cahill and Pohl's formula, for comparison, with the speeds of sound from Voigt's averages of VASP's r²SCAN+rVV10 elastic constants. For those a learned potential proposed how the ions follow a strain.", "known_error": "For about 75 oxides and nitrides, the value at 300 K was a median 1.0 times the measured one, and 0.7 to 1.6 for eight in ten. Such cells' Young's moduli average about a fifth under the measured ones, so the speeds are probably a tenth low.", "longitudinal_and_transverse_speeds_km_per_s": [8.33, 4.69], "at_300_k_w_per_m_k": 1.5, "at_high_temperature_w_per_m_k": 2.0}, "thermodynamics": {"method": "Our harmonic sums over the same r²SCAN+rVV10 modes of our DFT code, at constant volume.", "known_error": "They weren't checked against measurements. They leave out anharmonicity, expansion, the glass transition and the configurational entropy.", "heat_capacity_j_per_g_k": {"100 K": 0.229, "150 K": 0.402, "200 K": 0.555, "250 K": 0.683, "300 K": 0.787, "400 K": 0.94, "500 K": 1.04, "600 K": 1.11}, "vibrational_entropy_at_300_k_j_per_k_and_mole_of_atoms": 12.4, "zero_point_energy_mev_per_atom": 102.0}, "vibrations": {"method": "Our sums over the same harmonic r²SCAN+rVV10 modes and Allen–Feldman diffusivities of our DFT code, with the cells pooled. A participation ratio is 1 where all atoms share a mode's energy equally.", "known_error": "They weren't checked against measurements. In four cells of various glasses, VASP's wavenumbers agreed within about 5 cm⁻¹ (root mean square). So small a cell describes the lowest band poorly, and overstates a localised mode's participation ratio.", "columns": ["per cent of the modes", "their mean diffusivity in mm²/s", "per cent of the conductivity at 300 K", "their mean participation ratio at Γ", "per cent of the infrared intensity at Γ, by the Born charges of every cell"], "by_wavenumber_per_cm": {"0 to 100": [2.1, 1.436, 9.4, 0.27, 0.2], "100 to 200": [10.4, 0.76, 23.6, 0.42, 1.4], "200 to 300": [13.8, 0.626, 24.1, 0.42, 3.3], "300 to 400": [13.4, 0.549, 18.4, 0.46, 5.7], "400 to 500": [11.7, 0.44, 11.1, 0.45, 7.2], "500 to 600": [10.1, 0.334, 6.1, 0.39, 8.6], "600 to 700": [8.5, 0.24, 3.1, 0.32, 9.6], "700 to 800": [7.8, 0.189, 1.7, 0.23, 13.0], "800 to 900": [6.3, 0.173, 1.0, 0.18, 12.5], "900 to 1000": [5.9, 0.189, 0.8, 0.15, 13.2], "1000 to 1100": [4.4, 0.172, 0.4, 0.11, 8.4], "1100 to 1200": [2.5, 0.123, 0.1, 0.07, 5.4], "1200 to 1300": [1.1, 0.087, 0.0, 0.04, 3.5], "1300 to 1400": [1.2, 0.098, 0.0, 0.04, 5.0], "1400 to 1500": [0.5, 0.079, 0.0, 0.03, 1.2], "1800 to 1900": [0.2, 0.054, 0.0, 0.02, 1.4], "1900 to 2000": [0.1, 0.021, 0.0, 0.02, 0.4]}}, "dielectric_response": {"method": "Perturbation theory in r²SCAN+rVV10 by our DFT code, on a shifted 2×2×2 mesh, with the ions' part from the harmonic modes at Γ. One soft mode can dominate that part in a cell, so these are medians over every cell.", "known_error": "These weren't themselves checked against measurements. In 356 oxide cells both constants were a median 2% above those of a method in VASP, whose static constant erred by about 25% against measured oxides. That one was 1.6 to 1.8 times too high for five of nine films with much La or Zr, and only 0.4 to 0.6 of the four highest measured constants, those of Nb₂O₅, SrTa₂O₆, LaLuO₃ and a bismuth borate.", "electronic_dielectric_constant": 3.29, "static_dielectric_constant": 8.41, "mean_born_charges_e": {"Al": 2.71, "B": 2.03, "Mg": 2.06, "N": -2.22, "O": -1.92, "Si": 3.12}}, "notes_on_the_results": {"caution": ["In these cells, as last relaxed in r²SCAN+rVV10 by our DFT code, boron has only two neighbours within 2 Å at 4 of 42 sites. The learned potential's fast quench often leaves such atoms, which a real glass needn't have. In r²SCAN+rVV10, cells with them typically have a harmonic mode at 1,800 to 2,100 cm⁻¹, which cells without them lack."]}, "run_times": ["r²SCAN+rVV10 relaxation, perturbation theory with a field and Allen–Feldman sums in our DFT code, 6 runs (97 to 102 atoms): 272 to 421 s each on 16 vCPUs (AMD EPYC)."]}